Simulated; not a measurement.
{"series": "The residual resistivity of WSi2 (C11b) with N between the sites", "what_changes": "their number", "about": "These values are gathered from the members' own records, and the series may have further members that aren't given here. A pair of members is compared in the methods that have both. The methods disagree on it if two put it in opposite orders, each by more than any stated margin, and it's otherwise too close to tell if one is within that margin. Signs are counted likewise. A percentage is null where the mean size is within the margin. Agreement between methods doesn't show that they're right.", "quantities": [{"quantity": "the residual resistivity, in µΩ·cm", "methods_and_checks": ["The Kubo–Greenwood formula on plane-wave DFT in VASP, with our own extrapolation from an added scattering rate η to none, in three random supercells of about 200 sites, with their atoms at rest after relaxations by a learned potential and then PBEsol. That potential alone chose the place between the sites. The cells' scatter leaves a value unsure by several per cent or more, in all the methods alike, so close members' order is unsure. We didn't calculate whether a crystal would hold so much disorder. We compared about 680 of our results with about 3 defects for each 100 sites, in PBEsol, with the dilute limit by another method and program, which they needn't match exactly. In hosts with ample carriers, about 530 defects with no spin gave a median of 0.99 times that limit, with four fifths between 0.78 and 1.22 times, and all between 0.3 and 2.5. Another 70 weak scatterers, whose limit is under 5 µΩ·cm, gave 0.8 to 2.3 times, and 34 that were run with spin 0.2 to 1.9. In semimetals and other hosts with few carriers, 46 gave 0.1 to 3.3 times. That leaves out the cases that we call unresolved and ten whose guests lay in another place, and no larger amount was compared. The functionals share these errors, so their spread is no bound on them. This method narrowly passed its lab check on crystals. r²SCAN (or PBEsol, for three with moments) was off by a factor of 1.32 on average, where our limit for passing is 1.35, against the measured residual resistivities of 21 crystals with 2 to 26% of vacancies or solutes. It gave 0.6 to 1.3 times the measured value, but 3.5 times for one nitride whose perfect crystal is unstable. It put in the right order all ten pairs that differ only in amount, and whose measured values differ by over 20%. None had interstitials or exchanged atoms, and none was of NiAl, TiN, Ru, Mo, Rh or Ir."], "members": [{"member": "3.2 for each 100 of all its sites", "note": "In r²SCAN, PBEsol and LDA the cells differ so much that the value is over 15% unsure. In r²SCAN, PBEsol and LDA a higher range of η moves the value by over 20%. In r²SCAN, PBEsol and LDA the cells have so few levels near the Fermi level that the extrapolation is doubtful. The perfect crystal has few or slow carriers, which so few k-points sample poorly, so with few or weak defects the value may be off severalfold.", "r²SCAN": 233.0, "PBEsol": 227.0, "LDA": 227.0}, {"member": "5.8 for each 100 of all its sites", "note": "In r²SCAN, PBEsol and LDA the cells have so few levels near the Fermi level that the extrapolation is doubtful. Above about 300 µΩ·cm, localisation and the functionals' too small gaps matter, so the true value may be far higher. The perfect crystal has few or slow carriers, which so few k-points sample poorly, so with few or weak defects the value may be off severalfold.", "r²SCAN": 391.0, "PBEsol": 379.0, "LDA": 375.0}, {"member": "12.2 for each 100 of all its sites", "note": "Above about 300 µΩ·cm, localisation and the functionals' too small gaps matter, so the true value may be far higher. The perfect crystal has few or slow carriers, which so few k-points sample poorly, so with few or weak defects the value may be off severalfold. A cell changed its shape by 3%, which a film's surroundings might not allow.", "r²SCAN": 551.0, "PBEsol": 508.0, "LDA": 504.0}], "agreement": {"margin": 2.0, "all methods": {"on_each_member's_sign": {"agree": 3, "disagree": 0}, "on_each_pair's_order": {"agree": 3, "disagree": 0}}, "PBEsol against r²SCAN": {"on_each_member's_sign": {"agree": 3, "disagree": 0}, "on_each_pair's_order": {"agree": 3, "disagree": 0}, "mean_difference": -20.3, "mean_absolute_difference_as_percent_of_the_mean_size": 5.2, "mean_absolute_difference_in_changes_between_members_as_percent_of_their_mean_size": 11.6}, "LDA against r²SCAN": {"on_each_member's_sign": {"agree": 3, "disagree": 0}, "on_each_pair's_order": {"agree": 3, "disagree": 0}, "mean_difference": -23.0, "mean_absolute_difference_as_percent_of_the_mean_size": 5.9, "mean_absolute_difference_in_changes_between_members_as_percent_of_their_mean_size": 12.9}}}]}